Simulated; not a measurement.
{"material": "amorphous Hf₄₁Zr₃₅Al₂₄ oxynitride with 10% N", "family": "amorphous high-κ oxides", "design": {"base": "Hf", "second": "Al", "second_percent": 24, "third": "Zr", "third_percent": 35, "fourth": null, "fourth_percent": 0, "nitrogen": 10}, "nominal_atomic_percent": {"Al": 8.6, "Hf": 14.69, "N": 6.42, "O": 57.75, "Zr": 12.54}, "method": "One cell of this glass, which learned potentials quenched from the melt and DFT then relaxed. One cell's values scatter about the glass's. Springs kept the hot anions from pairing. So fast a quench leaves more disorder than a real glass has, and the composition may really crystallise or unmix. VASP then calculated the cells in r²SCAN+rVV10 at one k-point, without spin. A cell counts as relaxed if no force is over 0.15 eV/Å. A learned potential proposes how the ions follow a strain or a field, and directions in which it slides are pinned. That can leave one cell's modulus a fifth too high. The moduli are Voigt's averages, an upper bound. Neighbours are counted within 1.32 times the cation's usual distance to its three nearest anions, and their means are over the cations. The mean bond length averages each kind of bond's median. The formation energy is from the elements' crystals and molecules, whose runs had their own cutoff and k-meshes, with no correction. The electrons' responses are plain r²SCAN's. The spectrum is of independent electrons on a finer mesh, with the empty bands raised by HSE06's shift. Tauc's line is fitted where α is 30,000 to 200,000 per cm, and no gap is given where it ends well below the cells' lowest transitions. The index is at 633 nm, from ε∞ in a finite field, with that spectrum's dispersion.", "check_against_measurements": {"summary": "Against measurements on dense films and bulk glasses of oxides and oxynitrides, this method's mean error, and its root-mean-square error in a change, were: density 1% low and 5% (45 cases); Young's modulus 18% low and 21% (29 cases); index 1% high and 3% (34 cases); dielectric constant κ 3% low and 37% (76 cases); Tauc gap 13% low and 23% (31 cases, and 1 with no value). Over amorphous materials of all sorts, they were 1% high and 2% for 50 bond lengths, and 1% high and 13% for 53 coordination numbers. No formation energy or thermal conductivity was compared.", "properties": {"density": {"bar": "met", "least_change_taken_as_resolved": "12%"}, "Young's modulus": {"bar": "missed, with an error in a change of 21% (23% among films), against a bar of 11% and 64% for predicting no change", "least_change_taken_as_resolved": "26%"}, "refractive index": {"bar": "missed, with an error in a change of 4.1% among films, against a bar of 3.5% and 19% for predicting no change", "least_change_taken_as_resolved": "7%"}, "dielectric constant κ": {"bar": "missed, with an error in a change of 37% (45% among films), against a bar of 15% and 90% for predicting no change", "least_change_taken_as_resolved": "57%"}, "Tauc gap": {"bar": "missed, with an error in a change of 23%, against a bar of 9% and 39% for predicting no change", "least_change_taken_as_resolved": "26%"}, "mean bond length": {"bar": "missed, with an error in a change of 2.7% among films, against a bar of 2% and 22% for predicting no change", "least_change_taken_as_resolved": "4%"}, "mean coordination number": {"bar": "missed, with an error in a change of 13% (15% among films), against a bar of 10% and 69% for predicting no change", "least_change_taken_as_resolved": "17%"}}}, "known_limit": "In the comparison with measurements, five of nine films with much La or Zr had a calculated κ of 1.6 to 1.8 times the measured one, though two of LaLuO₃ had a third too little. So a rise in κ that comes from adding either may not be real.", "atoms_in_the_cell": {"Al": 9, "Hf": 15, "N": 7, "O": 59, "Zr": 13}, "density_g_per_cm3": 6.763, "youngs_modulus_gpa": 144.756, "mean_coordination": 5.784, "mean_bond_length_angstrom": 2.067, "formation_energy_ev_per_atom": -3.339, "bulk_modulus_gpa": 118.039, "shear_modulus_gpa": 55.864, "failures": [], "structure_from_the_learned_potential": {"cubic_cell_side_angstrom": 10.823, "positions_angstrom": {"Al": [[4.888, 7.605, 8.287], [10.643, 10.128, 8.383], [6.123, 4.151, 4.977], [6.508, 1.368, 9.543], [8.358, 5.082, 3.418], [5.379, 5.04, 7.811], [10.719, 6.513, 2.061], [9.597, 3.695, 1.226], [1.663, 3.965, 1.672]], "Hf": [[8.525, 8.511, 2.387], [3.559, 2.927, 9.848], [5.537, 2.067, 6.658], [8.238, 1.672, 3.907], [0.572, 1.811, 9.606], [0.252, 1.097, 2.511], [9.879, 10.216, 5.375], [6.454, 7.458, 5.186], [5.846, 2.822, 1.821], [5.071, 8.069, 2.21], [6.494, 5.507, 0.268], [8.853, 0.691, 0.258], [1.85, 8.028, 7.067], [3.254, 3.022, 4.038], [6.799, 8.798, 10.357]], "N": [[5.044, 3.986, 6.414], [10.169, 1.367, 4.649], [6.746, 8.694, 3.432], [1.339, 2.74, 3.068], [10.514, 2.123, 0.771], [9.061, 3.393, 3.021], [4.295, 1.13, 5.196]], "O": [[2.53, 4.27, 0.169], [7.027, 7.393, 1.027], [7.101, 2.66, 5.332], [10.057, 9.171, 3.654], [2.509, 7.943, 5.141], [5.4, 9.191, 8.733], [8.579, 4.539, 10.8], [3.666, 1.72, 7.929], [3.186, 7.315, 8.468], [9.451, 2.221, 9.213], [1.656, 3.267, 8.805], [6.83, 2.639, 8.359], [0.701, 8.666, 8.786], [0.037, 3.803, 6.628], [2.348, 1.488, 10.651], [9.006, 6.522, 2.569], [4.843, 1.167, 10.287], [5.37, 6.961, 9.849], [10.614, 8.139, 1.353], [4.638, 6.304, 1.202], [5.831, 9.242, 5.988], [2.639, 4.808, 5.173], [4.88, 6.875, 3.971], [1.764, 7.022, 0.028], [5.166, 3.627, 3.618], [7.764, 8.263, 8.697], [6.478, 1.158, 2.972], [2.947, 7.987, 2.43], [1.313, 10.456, 4.857], [0.932, 0.61, 7.898], [3.832, 4.746, 8.725], [7.156, 5.518, 4.676], [9.012, 5.438, 7.715], [0.02, 8.514, 6.248], [1.946, 2.555, 5.664], [1.556, 10.397, 1.922], [10.549, 10.605, 10.119], [5.227, 9.532, 0.713], [5.88, 0.461, 7.863], [6.654, 5.026, 9.064], [2.926, 4.672, 2.669], [1.026, 6.177, 7.056], [5.165, 3.811, 0.147], [3.013, 9.812, 7.258], [9.085, 0.517, 2.298], [8.287, 7.882, 5.949], [3.965, 1.935, 2.097], [9.761, 5.252, 4.725], [4.278, 10.015, 2.993], [9.256, 10.359, 7.358], [7.526, 10.738, 9.574], [6.931, 4.597, 2.041], [7.24, 1.948, 0.358], [0.927, 6.795, 3.442], [5.561, 6.661, 7.001], [0.141, 4.883, 1.456], [2.901, 9.803, 10.374], [7.853, 10.762, 5.128], [8.318, 9.544, 0.714]], "Zr": [[9.82, 6.486, 6.307], [1.428, 8.836, 3.545], [2.471, 0.686, 6.176], [1.861, 4.288, 7.055], [10.787, 3.351, 4.668], [3.405, 6.1, 10.393], [3.65, 0.114, 1.217], [7.3, 9.71, 7.457], [5.733, 10.529, 4.274], [1.115, 8.867, 10.788], [2.973, 6.29, 3.824], [3.983, 10.644, 8.814], [8.391, 3.945, 8.848]]}}, "structure_relaxed_by_dft": {"cubic_cell_side_angstrom": 10.812, "positions_angstrom": {"Al": [[5.027, 7.732, 8.231], [10.768, 10.16, 8.142], [6.155, 4.159, 5.011], [6.425, 1.37, 9.656], [8.314, 5.005, 3.328], [5.399, 5.116, 7.855], [10.716, 6.422, 2.102], [9.598, 3.568, 1.241], [1.681, 3.946, 1.729]], "Hf": [[8.568, 8.488, 2.344], [3.572, 2.996, 9.904], [5.418, 2.134, 6.689], [8.183, 1.587, 3.939], [0.57, 1.833, 9.643], [0.29, 0.916, 2.628], [9.576, 10.005, 5.395], [6.617, 7.455, 5.206], [5.842, 2.785, 1.892], [5.138, 8.023, 2.265], [6.463, 5.509, 0.33], [8.883, 0.624, 0.252], [1.938, 8.111, 7.046], [3.253, 2.937, 4.083], [6.719, 8.803, 10.355]], "N": [[5.085, 4.071, 6.454], [10.134, 1.187, 4.727], [6.84, 8.691, 3.471], [1.294, 2.695, 3.101], [10.511, 1.992, 0.816], [8.958, 3.245, 2.999], [4.19, 1.171, 5.208]], "O": [[2.544, 4.335, 0.235], [7.0, 7.406, 1.067], [7.079, 2.639, 5.348], [10.139, 9.108, 3.676], [2.394, 8.018, 5.058], [5.242, 9.337, 8.848], [8.57, 4.468, 0.04], [3.727, 2.001, 8.046], [3.306, 7.366, 8.263], [9.406, 2.16, 9.244], [1.557, 3.384, 8.852], [6.734, 2.631, 8.465], [0.709, 8.64, 8.654], [0.028, 4.017, 6.572], [2.366, 1.497, 10.61], [8.995, 6.483, 2.536], [4.798, 1.136, 10.362], [5.356, 7.031, 9.846], [10.75, 8.074, 1.428], [4.672, 6.257, 1.224], [5.822, 9.152, 6.058], [2.752, 4.776, 5.256], [4.931, 6.925, 4.078], [1.747, 7.067, 10.646], [5.162, 3.596, 3.68], [7.477, 8.257, 8.566], [6.419, 1.091, 3.037], [3.002, 7.847, 2.359], [1.643, 10.72, 4.104], [1.128, 0.706, 7.968], [3.817, 4.813, 8.755], [7.232, 5.498, 4.691], [8.72, 5.216, 7.545], [0.553, 9.643, 6.336], [1.869, 2.535, 5.735], [1.515, 10.286, 1.648], [10.549, 10.581, 9.963], [5.228, 9.51, 0.779], [5.74, 0.539, 7.883], [6.62, 5.043, 9.157], [2.931, 4.629, 2.743], [0.97, 6.309, 6.945], [5.192, 3.763, 0.21], [3.109, 9.905, 7.075], [9.08, 0.361, 2.332], [8.663, 7.846, 5.763], [3.947, 1.906, 2.126], [9.791, 5.076, 4.534], [4.247, 9.92, 3.017], [9.176, 10.312, 7.42], [7.434, 10.732, 9.594], [6.911, 4.602, 2.101], [7.242, 1.879, 0.438], [0.972, 6.681, 3.454], [5.699, 6.679, 7.014], [0.128, 4.795, 1.484], [2.881, 9.788, 10.295], [7.649, 10.776, 5.311], [8.41, 9.428, 0.599]], "Zr": [[9.826, 6.059, 6.25], [1.46, 8.781, 3.318], [2.1, 0.516, 5.959], [1.914, 4.323, 7.087], [10.763, 3.205, 4.681], [3.411, 6.17, 10.386], [3.646, 0.078, 1.18], [7.171, 9.904, 7.538], [5.573, 10.521, 4.37], [1.059, 8.921, 10.688], [3.0, 6.258, 3.884], [3.792, 10.804, 8.738], [8.296, 3.854, 8.924]]}}, "run_times": ["melt and quench on the learned potential PET-MAD-S 1.6 (with VASP's single points, to correct its pressure), 6 runs (98 to 103 atoms): 3,994 to 7,244 s each on 4 vCPUs (AMD EPYC, Intel Xeon).", "r²SCAN+rVV10 relaxation in VASP, 6 runs (98 to 103 atoms): 337 to 1,197 s each on 16 vCPUs (AMD EPYC, Intel Xeon).", "r²SCAN response to a field in VASP, 4 runs (98 to 103 atoms): 840 to 2,332 s each on 16 vCPUs (AMD EPYC, Intel Xeon).", "r²SCAN+rVV10 force constants in VASP, 4 runs (98 to 103 atoms): 697 to 1,051 s each on 16 vCPUs (AMD EPYC, Intel Xeon).", "r²SCAN+rVV10 elastic constants in VASP, 6 runs (98 to 103 atoms): 645 to 1,458 s each on 16 vCPUs (AMD EPYC, Intel Xeon).", "HSE06 levels in VASP, 4 runs (98 to 103 atoms): 129 to 320 s each on 16 vCPUs (AMD EPYC).", "r²SCAN optical spectrum in VASP, 4 runs (98 to 103 atoms): 405 to 965 s each on 16 vCPUs (AMD EPYC, Intel Xeon)."]}